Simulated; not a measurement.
{"formula": "KZnSb", "space_group": "P6_3/mmc", "property": "refractive index and optical absorption", "method": {"name": "r²SCAN+rVV10 by independent particles, moved to HSE06's gap, without excitons, local fields, phonons or spin–orbit coupling", "program": "dft", "known_error": "In our tests on 54 crystals with direct gaps over 1.2 eV, it missed the refractive index measured below the gap by 3% on average, while Abbe numbers were about a quarter too high, and absorption near the edge was often only half the measured."}, "notes": ["If p, d or f levels of Sb form a band edge, spin–orbit coupling mixes them, which can shrink the spread between polarisations.", "The onsets share the error of HSE06's gap. In our tests on 150 semiconductors to which it gave 1 to 4 eV, HSE06 missed the measured gap by 0.3 eV on average, and was up to about 1 eV too narrow in ionic ones.", "The remaining notes are on the crystal's structure and ground state.", "Without spin–orbit coupling, a narrow gap in r²SCAN+rVV10 of a compound of Sb, Te, Hg or Tl can be too wide as well as too narrow.", "With spin–orbit coupling a gap in r²SCAN+rVV10 is usually too narrow, so it needn't be nearer the real one than the gap without."], "caution": "Some of these results are doubtful; see the notes after them.", "values": {"refractive_index_at_long_wavelengths": 2.98, "electronic_permittivity": 8.9, "refractive_index_at_589_nm": 3.32, "refractive_index_at_589_nm_by_polarisation": {"across c": 3.64, "along c": 2.59}, "birefringence_at_long_wavelengths": 0.99, "birefringence_at_589_nm": 1.056, "abbe_number": null, "onset_of_direct_absorption_at_1_per_μm_eV": 1.44, "onset_above_band_gap_eV": 0.02, "onset_of_direct_absorption_at_10_per_μm_eV": 1.65, "direct_absorption_at_589_nm_per_μm": 11, "efficiency_of_an_ideal_solar_cell_0.5_μm_thick_by_direct_absorption_percent": 32.2}, "structure": {"cell": {"a": 4.507, "c": 10.37}, "sites": [["K", "2a", 0, 0, 0], ["Zn", "2c", "1/3", "2/3", 0.25], ["Sb", "2d", "1/3", "2/3", 0.75]], "relaxed_in": "r²SCAN+rVV10", "starting_structure": "a measured one from the Crystallography Open Database"}, "ground_state": {"method": "r²SCAN+rVV10", "program": "dft", "energy_above_hull_meV_per_atom": 0, "magnetic_order": "none"}, "notes_on_the_results": {"notes": ["Every transition is moved up by 0.34 eV, which makes the least direct gap 1.42 eV, as in HSE06. That is also its band gap.", "The transition across r²SCAN+rVV10's least direct gap, at Γ, is allowed: its Kane energy 2|p|²/m is 11.65 eV, as a mean over polarisations (17 across c and 0.00 along c). That is summed over the 2 transitions within about 0.03 eV of the lowest.", "Some polarisation reaches 1 per μm at 1.43 eV, and at 2.47 eV all of them do, a spread of 1.05 eV. By axis, it is first reached at 1.43 eV across c and 2.47 eV along c.", "Up to 8 eV, the mean ε₂, smoothed, has 5 peaks, of which the lowest in energy and the most prominent are 4.5 at 1.8 eV, 13 at 2.7 eV, 17 at 3.5 eV and 4.9 at 6.5 eV.", "Light of 589 nm lies above the direct gap, so the index there is the real part of a complex one, which we haven't tested and which can change fast with the wavelength. The mean index rises by 1.1134 from 656 to 486 nm, for an Abbe number of 2.1, which doesn't count, since the crystal absorbs at or near those wavelengths.", "Sunlight (AM1.5G) offers 32.1 mA/cm² above the band gap of 1.42 eV, of which a film 500 nm thick on a mirror, with no reflection at its front, absorbs 31.2. With only the radiative loss of a perfect absorber with that gap, a film's efficiency would be 32.2%.", "Spin–orbit coupling, which is left out, narrows the least direct gap by 0.22 eV, and may move the onsets by as much."]}, "run_times": {"this_property": ["HSE06 single point with band energies (6 atoms, 108 k-points, bands at 3 k-points): 19 s on 16 vCPUs (AMD EPYC).", "r²SCAN+rVV10 single point with independent-particle optics, 2 runs (6 atoms, 108 k-points): 10 s (1 k-point for the optics, 11 empty bands) and 90 s (33 empty bands) on 4 vCPUs (AMD EPYC).", "Together these used 12 vCPU-minutes."]}}